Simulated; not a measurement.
{"formula": "ErCu(TeO3)2Br", "space_group": "P2_1/c", "property": "relaxed structure and formation energy", "method": {"name": "r²SCAN", "program": "our DFT code", "known_error": "On compounds of trivalent lanthanides with 4f in the core in our tests, it missed measured volumes by 1.5% and five formation enthalpies by 0.1 eV per atom on average. Its competing phases and elements may have used any of our builds. Put on one zero, their energies agreed within 0.13 meV per atom in nine of ten, but about one magnetic run in fifty ended in another state."}, "notes": ["A learned potential took the relaxation's first steps, and DFT finished it. No distortion of lower symmetry was looked for, except any that an order of spins or orbitals brings, so the crystal may be unstable against one.", "The hull is built from a list of measured and predicted phases of these elements, in the same method. Most of those were relaxed by a learned potential and then loosely by DFT, which in a few left the potential's cell as it was.", "A label such as Te1 counts that element's sites, in the structure's order.", "Our list of phases has no other structure of this formula, so none was compared.", "Er is calculated as trivalent, with its 4f electrons held in the core, so their moment and levels are left out. Its PAW file is pslibrary's, regenerated with an added f projector that was set by agreement with VASP.", "Its gap is called direct or indirect in the zone of the magnetic cell, which is twice as large as the crystal's primitive cell and folds its bands.", "It has no run with spin–orbit coupling, since our DFT code can't add it with our PAW files that hold 4f electrons in the core, and we run VASP with it for magnetic cells of at most 48 atoms, where this one has 88.", "The calculation leaves out spin–orbit coupling, which may narrow its gap.", "r²SCAN can choose the wrong magnetic order, or give one to a crystal that really has none."], "caution": "Some of these results are doubtful; see the notes after them.", "values": {"formation_energy_eV_per_atom": -1.702, "energy_above_hull_meV_per_atom": 0, "band_gap_eV": 1.82, "gap_is_direct": false, "least_direct_gap_eV": 1.84, "density_g_per_cm3": 5.97, "volume_Å3_per_atom": 16.73, "magnetic_order_without_4f_moments": "antiferromagnetic", "kind_of_order_is_decided_in_this_method": true, "net_moment_without_4f_moments_μB_per_formula_unit": 0.0, "dimensions_of_bonding": 3, "is_polar": false, "nearest_neighbours_Å": {"Te–O": 1.87, "Cu–O": 1.9, "Er–O": 2.28, "Cu–Br": 3.0}, "neighbours": {"Er": "8 O at 2.28 to 2.51 Å", "Cu": "4 O (2 at 1.90 and 2 at 1.99 Å), 2 Br at 3.00 and 3.43 Å and 2 Er at 3.35 and 3.39 Å [CuO₄Br₂ octahedron, uneven bonds, angles 73 to 104°]", "Te1": "3 O (1 at 1.88, 1 at 1.89 and 1 at 1.91 Å) and 1 Br at 3.24 Å [TeO₃ trigonal pyramid]", "Te2": "3 O (1 at 1.87, 1 at 1.89 and 1 at 1.91 Å) [TeO₃ trigonal pyramid]", "Br": "2 Cu at 3.00 and 3.43 Å and 1 Te at 3.24 Å", "O1, O2, O5 and O6": "1 Te at 1.89 to 1.91 Å, 1 Cu at 1.90 to 1.99 Å (Te–O–Cu 115 to 124°) and 1 Er at 2.28 to 2.51 Å", "O3 and O4": "1 Te at 1.87 to 1.88 Å and 2 Er at 2.29 to 2.36 Å"}, "shortest_distances_of_other_pairs_Å": {"Cu–Te": 3.26, "Er–Er": 3.75}, "lowest_mixture_of_other_formulas": [{"formula": "Er2Te4O11", "space_group": "C2/c", "share_of_atoms": 0.773, "formation_energy_eV_per_atom": -2.016, "structure_is_from": "the Materials Project"}, {"formula": "CuBr2", "space_group": "C2/m", "share_of_atoms": 0.136, "formation_energy_eV_per_atom": -0.443, "structure_is_from": "the Materials Project"}, {"formula": "CuO", "space_group": "C2/c", "share_of_atoms": 0.091, "formation_energy_eV_per_atom": -0.771, "structure_is_from": "the Materials Project"}], "energy_above_that_mixture_meV_per_atom": -14}, "measured": ["Measured at an unlisted temperature: a = 5.392 Å, b = 14.918 Å, c = 9.317 Å and β = 97.67° (Shen and Mao, Inorganic Chemistry, 2005; COD 4309283). The relaxed volume is 0.9% smaller. In the measured cell, the relaxed fractional coordinates put every atom within 0.10 Å of its measured place.", "Measured: volume 16.88 Å³/atom (293 K, diffraction)."], "structure": {"cell": {"a": 5.376, "b": 14.864, "c": 9.295, "beta": 97.69}, "sites": [["Er", "4e", 0.2473, 0.088, 0.483], ["Cu", "4e", 0.2377, 0.2336, 0.2023], ["Te", "4e", 0.2521, 0.6411, 0.7703], ["Te", "4e", 0.2617, 0.5992, 0.2783], ["Br", "4e", 0.2436, 0.1006, 0.9599], ["O", "4e", 0.0052, 0.1707, 0.6177], ["O", "4e", 0.0173, 0.6851, 0.1977], ["O", "4e", 0.1219, 0.5216, 0.1304], ["O", "4e", 0.3813, 0.5388, 0.8741], ["O", "4e", 0.4736, 0.1469, 0.313], ["O", "4e", 0.4919, 0.2078, 0.6142]], "relaxed_in": "r²SCAN", "before_relaxation": {"source": "a measured one from the Crystallography Open Database", "space_group": "P2_1/c", "cell": {"a": 5.392, "b": 14.918, "c": 9.317, "beta": 97.67}, "sites": [["Er", "4e", 0.2466, 0.0878, 0.4809], ["Cu", "4e", 0.2348, 0.2309, 0.1946], ["Te", "4e", 0.2519, 0.6435, 0.7745], ["Te", "4e", 0.2655, 0.5969, 0.2799], ["Br", "4e", 0.2426, 0.1053, 0.958], ["O", "4e", 0.0042, 0.1718, 0.6142], ["O", "4e", 0.0238, 0.6832, 0.2068], ["O", "4e", 0.1246, 0.521, 0.1314], ["O", "4e", 0.3796, 0.5399, 0.8724], ["O", "4e", 0.4728, 0.1457, 0.3097], ["O", "4e", 0.4918, 0.2081, 0.612]]}}, "notes_on_the_results": {"notes": ["Through its 8 O, Er shares edges with 2 Er, 2 Cu and 2 Te, and corners with 4 Te. Through its 2 Br and 4 O, Cu shares edges with 2 Er and 1 Te, and corners with 2 Cu (Cu–Br–Cu 93°) and 4 Te. Through its 1 Br and 3 O, Te1 shares edges with 1 Er and 1 Cu, and corners with 2 Er and 2 Cu. Through its 3 O, Te2 shares an edge with 1 Er, and corners with 2 Er and 2 Cu.", "The formation energy is relative to hcp Er (taken without spin, though weak 5d moments would lower that metal by about 20 meV per atom in r²SCAN with 4f frozen), fcc Cu, trigonal Te, solid Br₂ and O₂ molecules.", "The relaxed crystal is itself among the listed phases, one from the Materials Project, and the Materials Project or the COD lists a sample in its space group.", "Holding 4f in the core leaves false steps in formation energy from one lanthanide to the next. In our tests against measurement, and relative to La₂O₃, the sesquioxides in plain r²SCAN are bound too weakly by 0.4 eV for each Pr, 0.25 for Nd and 0.1 for Sm, and too strongly by up to 0.1 for Tb to Er and 0.2 for Tm. Gd's and Lu's, with 4f in the valence, are 0.15 and 0.2 too weak on that scale. The steps are smaller in alloys. The energy above the hull mostly cancels these steps. r²SCAN binds monovalent Cu in oxides too weakly against divalent Cu and the metal, by about 0.1 eV for each Cu atom in our test against measurement. So it makes Cu₂O unstable against CuO and Cu, though the real one is stable. r²SCAN binds monovalent Cu in halides too weakly against divalent Cu and the metal, by 0.3 to 0.5 eV for each Cu atom in our tests against measurement. So it makes the real CuCl, CuBr and CuI unstable, and halides with less Cu too stable. A frozen 4f shell overstates the lanthanides' contraction. In our r²SCAN tests against measured cells, insulators' volumes were typically 2% too large with Pr or Nd and 1 to 2% too small with Dy to Tm, against 0.5% too large with Y, La or Lu.", "Without a U, the gap in r²SCAN of a compound with moments on an open d shell can be several times too narrow."]}, "run_times": {"relaxation_and_ground_state": ["The learned potential PET-OMat, first guess at the structure, which DFT may not use (44 atoms): 18 s on 4 vCPUs (AMD EPYC).", "Our DFT code, r²SCAN single point, 24 runs (spin-polarised): from 9 s (44 atoms, 12 k-points, light settings) to 45 s (88 atoms, 8 k-points, light settings) on 16 vCPUs (AMD EPYC), summing to 10 min.", "Our DFT code, r²SCAN single point (44 atoms, 12 k-points, light settings): 21 s on 4 vCPUs (AMD EPYC).", "Our DFT code, r²SCAN relaxation, 4 runs (spin-polarised): from 63 s (44 atoms, 56 k-points, 2 steps) to 3.1 min (88 atoms, 32 k-points, 3 steps) on 16 vCPUs (AMD EPYC), summing to 6.7 min.", "Our DFT code, r²SCAN single point with band energies, 3 runs (88 atoms, 32 k-points, spin-polarised): from 2.6 min (bands at 15 k-points) to 5.5 min (bands at 69 k-points) on 16 vCPUs (AMD EPYC), summing to 12 min.", "Together these used 7.8 vCPU-hours."]}}